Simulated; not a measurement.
{"series": "A molecule breaks one of a surface atom's bonds (the etchant: H₂O; the proton's relay: none; the surface: α-cristobalite SiO₂(101) with 4.9 single silanols per nm²; the site: 1; the atom's end groups at first: F; the reacting element: Sn; the kind of bond: one to the solid; the earlier steps' gas: HF)", "what_changes": "the number of earlier steps on that atom", "about": "These values are gathered from the members' own records, and the series may have further members that aren't given here. A pair of members is compared in the methods that have both. The methods disagree on it if two put it in opposite orders, each by more than any stated margin, and it's otherwise too close to tell if one is within that margin. Signs are counted likewise. A percentage is null where the mean size is within the margin. Agreement between methods doesn't show that they're right.", "quantities": [{"quantity": "the barrier from the lowest earlier minimum on the surface to the saddle, in eV", "methods_and_checks": [{"for": ["0, (*O)₃SnF, bond to *O (a back bond)", "2, (*O)SnF₃, bond to *O (a back bond)"], "about": "Plane-wave PAW DFT on slabs in VASP 6.6.1, with no zero-point terms. A learned potential proposed the structures, r²SCAN+rVV10 converged them, and any other method is a single point on those. Where 17 saddles from the same search were set against experiments, mostly for small molecules on silicon and metals, r²SCAN+rVV10's energy from the gas was off by 0.38 eV on average (70% of their mean size), and too low in 16. Against seven measured activation energies of eliminations from silanes, halodisilanes and germanes in the gas, r²SCAN+rVV10 with zero-point terms was off by 0.18 eV on average (8%), and missed our mark on the changes between like reactions (0.28 eV off, or about 100% of their mean size). On those molecules ωB97M-V (7%) and CCSD(T) (5%) met our marks. The highest step of one atom's removal didn't predict the measured activation energies of eight whole etches of Si and SiO₂, and missed our mark. Three of those, all by halogens or their atoms, had a stage for which no path to a stable product was found, and the other five were off by 0.8 eV on average (about 80%). These checks, and any counts of repeated searches, are from calculations in our DFT code, another code. The quickest 26 of 28 steps that were searched afresh in both codes had the same sort of outcome, though in one a search found only a part of the path. Their r²SCAN+rVV10 barriers and other energies differed by a mean 0.018 eV (under 2%), and by at most 0.05 eV but for two reaction energies (0.13 and 0.28 eV), whose searches probably found different products. The other 2 weren't compared. RPBE has no dispersion term, so can put a state that dispersion binds, as it does a large adsorbed molecule, far too high. The methods' agreement is therefore also counted without it. A value “on a cluster” is a hybrid's on the slab, corrected to the named method on a cluster that is cut from it, and so isn't independent of that hybrid's."}, {"for": ["1, (*O)₂SnF₂, bond to *O (a back bond)"], "about": "Plane-wave PAW DFT on slabs in VASP 6.6.1, with no zero-point terms. A learned potential proposed the structures, r²SCAN+rVV10 converged them, and any other method is a single point on those. Where 17 saddles from the same search were set against experiments, mostly for small molecules on silicon and metals, r²SCAN+rVV10's energy from the gas was off by 0.38 eV on average (70% of their mean size), and too low in 16. Against seven measured activation energies of eliminations from silanes, halodisilanes and germanes in the gas, r²SCAN+rVV10 with zero-point terms was off by 0.18 eV on average (8%), and missed our mark on the changes between like reactions (0.28 eV off, or about 100% of their mean size). On those molecules ωB97M-V (7%) and CCSD(T) (5%) met our marks. The highest step of one atom's removal didn't predict the measured activation energies of eight whole etches of Si and SiO₂, and missed our mark. Three of those, all by halogens or their atoms, had a stage for which no path to a stable product was found, and the other five were off by 0.8 eV on average (about 80%). These checks, and any counts of repeated searches, are from calculations in our DFT code, another code. The quickest 26 of 28 steps that were searched afresh in both codes had the same sort of outcome, though in one a search found only a part of the path. Their r²SCAN+rVV10 barriers and other energies differed by a mean 0.018 eV (under 2%), and by at most 0.05 eV but for two reaction energies (0.13 and 0.28 eV), whose searches probably found different products. The other 2 weren't compared. RPBE has no dispersion term, so can put a state that dispersion binds, as it does a large adsorbed molecule, far too high. The methods' agreement is therefore also counted without it."}], "members": [{"member": "0, (*O)₃SnF, bond to *O (a back bond)", "note": "The bond may stay as a dative one, so this is an addition across it.", "r²SCAN+rVV10": 0.67, "CCSD(T) on a cluster": 0.81, "HSE06-D3(BJ)": 0.69, "rev-vdW-DF2": 0.61, "RPBE": 0.59, "ωB97M-V on a cluster": 0.79}, {"member": "1, (*O)₂SnF₂, bond to *O (a back bond)", "note": "Only a part of the step has a saddle."}, {"member": "2, (*O)SnF₃, bond to *O (a back bond)", "note": "Its own record lists a doubt. Its saddle is very loose, or another motion's.", "r²SCAN+rVV10": 0.94, "HSE06-D3(BJ)": 0.82, "rev-vdW-DF2": 0.81, "RPBE": 0.61, "ωB97M-V on a cluster": 0.98}], "agreement": {"margin": 0.03, "all methods but CCSD(T) on a cluster and RPBE and ωB97M-V on a cluster": {"on_each_member's_sign": {"agree": 2, "disagree": 0}, "on_each_pair's_order": {"agree": 1, "disagree": 0}}, "all methods": {"on_each_member's_sign": {"agree": 2, "disagree": 0}, "on_each_pair's_order": {"agree": 0, "disagree": 0, "too_close_to_tell": 1}}, "HSE06-D3(BJ) against r²SCAN+rVV10": {"on_each_member's_sign": {"agree": 2, "disagree": 0}, "on_each_pair's_order": {"agree": 1, "disagree": 0}, "mean_difference": -0.05, "mean_absolute_difference_as_percent_of_the_mean_size": 8.7, "mean_absolute_difference_in_changes_between_members_as_percent_of_their_mean_size": 51.9}, "rev-vdW-DF2 against r²SCAN+rVV10": {"on_each_member's_sign": {"agree": 2, "disagree": 0}, "on_each_pair's_order": {"agree": 1, "disagree": 0}, "mean_difference": -0.095, "mean_absolute_difference_as_percent_of_the_mean_size": 11.8, "mean_absolute_difference_in_changes_between_members_as_percent_of_their_mean_size": 25.9}, "RPBE against r²SCAN+rVV10": {"on_each_member's_sign": {"agree": 2, "disagree": 0}, "on_each_pair's_order": {"agree": 0, "disagree": 0, "too_close_to_tell": 1}, "mean_difference": -0.205, "mean_absolute_difference_as_percent_of_the_mean_size": 25.5, "mean_absolute_difference_in_changes_between_members_as_percent_of_their_mean_size": 92.6}, "ωB97M-V on a cluster against r²SCAN+rVV10": {"on_each_member's_sign": {"agree": 2, "disagree": 0}, "on_each_pair's_order": {"agree": 1, "disagree": 0}, "mean_difference": 0.08, "mean_absolute_difference_as_percent_of_the_mean_size": 9.9, "mean_absolute_difference_in_changes_between_members_as_percent_of_their_mean_size": 29.6}}}, {"quantity": "the largest rise on the whole way from the reactants to the products, any desorption included, in eV", "methods_and_checks": [{"for": ["0, (*O)₃SnF, bond to *O (a back bond)", "2, (*O)SnF₃, bond to *O (a back bond)"], "about": "Plane-wave PAW DFT on slabs in VASP 6.6.1, with no zero-point terms. A learned potential proposed the structures, r²SCAN+rVV10 converged them, and any other method is a single point on those. Where 17 saddles from the same search were set against experiments, mostly for small molecules on silicon and metals, r²SCAN+rVV10's energy from the gas was off by 0.38 eV on average (70% of their mean size), and too low in 16. Against seven measured activation energies of eliminations from silanes, halodisilanes and germanes in the gas, r²SCAN+rVV10 with zero-point terms was off by 0.18 eV on average (8%), and missed our mark on the changes between like reactions (0.28 eV off, or about 100% of their mean size). On those molecules ωB97M-V (7%) and CCSD(T) (5%) met our marks. The highest step of one atom's removal didn't predict the measured activation energies of eight whole etches of Si and SiO₂, and missed our mark. Three of those, all by halogens or their atoms, had a stage for which no path to a stable product was found, and the other five were off by 0.8 eV on average (about 80%). These checks, and any counts of repeated searches, are from calculations in our DFT code, another code. The quickest 26 of 28 steps that were searched afresh in both codes had the same sort of outcome, though in one a search found only a part of the path. Their r²SCAN+rVV10 barriers and other energies differed by a mean 0.018 eV (under 2%), and by at most 0.05 eV but for two reaction energies (0.13 and 0.28 eV), whose searches probably found different products. The other 2 weren't compared. RPBE has no dispersion term, so can put a state that dispersion binds, as it does a large adsorbed molecule, far too high. The methods' agreement is therefore also counted without it. A value “on a cluster” is a hybrid's on the slab, corrected to the named method on a cluster that is cut from it, and so isn't independent of that hybrid's."}, {"for": ["1, (*O)₂SnF₂, bond to *O (a back bond)"], "about": "Plane-wave PAW DFT on slabs in VASP 6.6.1, with no zero-point terms. A learned potential proposed the structures, r²SCAN+rVV10 converged them, and any other method is a single point on those. Where 17 saddles from the same search were set against experiments, mostly for small molecules on silicon and metals, r²SCAN+rVV10's energy from the gas was off by 0.38 eV on average (70% of their mean size), and too low in 16. Against seven measured activation energies of eliminations from silanes, halodisilanes and germanes in the gas, r²SCAN+rVV10 with zero-point terms was off by 0.18 eV on average (8%), and missed our mark on the changes between like reactions (0.28 eV off, or about 100% of their mean size). On those molecules ωB97M-V (7%) and CCSD(T) (5%) met our marks. The highest step of one atom's removal didn't predict the measured activation energies of eight whole etches of Si and SiO₂, and missed our mark. Three of those, all by halogens or their atoms, had a stage for which no path to a stable product was found, and the other five were off by 0.8 eV on average (about 80%). These checks, and any counts of repeated searches, are from calculations in our DFT code, another code. The quickest 26 of 28 steps that were searched afresh in both codes had the same sort of outcome, though in one a search found only a part of the path. Their r²SCAN+rVV10 barriers and other energies differed by a mean 0.018 eV (under 2%), and by at most 0.05 eV but for two reaction energies (0.13 and 0.28 eV), whose searches probably found different products. The other 2 weren't compared. RPBE has no dispersion term, so can put a state that dispersion binds, as it does a large adsorbed molecule, far too high. The methods' agreement is therefore also counted without it."}], "members": [{"member": "0, (*O)₃SnF, bond to *O (a back bond)", "note": "The bond may stay as a dative one, so this is an addition across it.", "r²SCAN+rVV10": 0.67, "CCSD(T) on a cluster": 0.81, "HSE06-D3(BJ)": 0.69, "rev-vdW-DF2": 0.61, "RPBE": 0.59, "ωB97M-V on a cluster": 0.79}, {"member": "1, (*O)₂SnF₂, bond to *O (a back bond)", "note": "Only a part of the step has a saddle."}, {"member": "2, (*O)SnF₃, bond to *O (a back bond)", "note": "Its own record lists a doubt. In r²SCAN+rVV10 its surface after the step lies 0.22 eV above the lowest product found, so a better way to the gas may need up to that much less.", "r²SCAN+rVV10": 2.51, "HSE06-D3(BJ)": 2.27, "rev-vdW-DF2": 2.11, "RPBE": 0.94, "ωB97M-V on a cluster": 2.37}], "agreement": {"margin": 0.03, "all methods but CCSD(T) on a cluster and RPBE and ωB97M-V on a cluster": {"on_each_member's_sign": {"agree": 2, "disagree": 0}, "on_each_pair's_order": {"agree": 1, "disagree": 0}}, "all methods": {"on_each_member's_sign": {"agree": 2, "disagree": 0}, "on_each_pair's_order": {"agree": 1, "disagree": 0}}, "HSE06-D3(BJ) against r²SCAN+rVV10": {"on_each_member's_sign": {"agree": 2, "disagree": 0}, "on_each_pair's_order": {"agree": 1, "disagree": 0}, "mean_difference": -0.11, "mean_absolute_difference_as_percent_of_the_mean_size": 8.2, "mean_absolute_difference_in_changes_between_members_as_percent_of_their_mean_size": 14.1}, "rev-vdW-DF2 against r²SCAN+rVV10": {"on_each_member's_sign": {"agree": 2, "disagree": 0}, "on_each_pair's_order": {"agree": 1, "disagree": 0}, "mean_difference": -0.23, "mean_absolute_difference_as_percent_of_the_mean_size": 14.5, "mean_absolute_difference_in_changes_between_members_as_percent_of_their_mean_size": 18.5}, "RPBE against r²SCAN+rVV10": {"on_each_member's_sign": {"agree": 2, "disagree": 0}, "on_each_pair's_order": {"agree": 1, "disagree": 0}, "mean_difference": -0.825, "mean_absolute_difference_as_percent_of_the_mean_size": 51.9, "mean_absolute_difference_in_changes_between_members_as_percent_of_their_mean_size": 81.0}, "ωB97M-V on a cluster against r²SCAN+rVV10": {"on_each_member's_sign": {"agree": 2, "disagree": 0}, "on_each_pair's_order": {"agree": 1, "disagree": 0}, "mean_difference": -0.01, "mean_absolute_difference_as_percent_of_the_mean_size": 8.2, "mean_absolute_difference_in_changes_between_members_as_percent_of_their_mean_size": 14.1}}}, {"quantity": "the saddle's energy from the gas, in eV", "methods_and_checks": [{"for": ["0, (*O)₃SnF, bond to *O (a back bond)", "2, (*O)SnF₃, bond to *O (a back bond)"], "about": "Plane-wave PAW DFT on slabs in VASP 6.6.1, with no zero-point terms. A learned potential proposed the structures, r²SCAN+rVV10 converged them, and any other method is a single point on those. Where 17 saddles from the same search were set against experiments, mostly for small molecules on silicon and metals, r²SCAN+rVV10's energy from the gas was off by 0.38 eV on average (70% of their mean size), and too low in 16. Against seven measured activation energies of eliminations from silanes, halodisilanes and germanes in the gas, r²SCAN+rVV10 with zero-point terms was off by 0.18 eV on average (8%), and missed our mark on the changes between like reactions (0.28 eV off, or about 100% of their mean size). On those molecules ωB97M-V (7%) and CCSD(T) (5%) met our marks. The highest step of one atom's removal didn't predict the measured activation energies of eight whole etches of Si and SiO₂, and missed our mark. Three of those, all by halogens or their atoms, had a stage for which no path to a stable product was found, and the other five were off by 0.8 eV on average (about 80%). These checks, and any counts of repeated searches, are from calculations in our DFT code, another code. The quickest 26 of 28 steps that were searched afresh in both codes had the same sort of outcome, though in one a search found only a part of the path. Their r²SCAN+rVV10 barriers and other energies differed by a mean 0.018 eV (under 2%), and by at most 0.05 eV but for two reaction energies (0.13 and 0.28 eV), whose searches probably found different products. The other 2 weren't compared. RPBE has no dispersion term, so can put a state that dispersion binds, as it does a large adsorbed molecule, far too high. The methods' agreement is therefore also counted without it. A value “on a cluster” is a hybrid's on the slab, corrected to the named method on a cluster that is cut from it, and so isn't independent of that hybrid's."}, {"for": ["1, (*O)₂SnF₂, bond to *O (a back bond)"], "about": "Plane-wave PAW DFT on slabs in VASP 6.6.1, with no zero-point terms. A learned potential proposed the structures, r²SCAN+rVV10 converged them, and any other method is a single point on those. Where 17 saddles from the same search were set against experiments, mostly for small molecules on silicon and metals, r²SCAN+rVV10's energy from the gas was off by 0.38 eV on average (70% of their mean size), and too low in 16. Against seven measured activation energies of eliminations from silanes, halodisilanes and germanes in the gas, r²SCAN+rVV10 with zero-point terms was off by 0.18 eV on average (8%), and missed our mark on the changes between like reactions (0.28 eV off, or about 100% of their mean size). On those molecules ωB97M-V (7%) and CCSD(T) (5%) met our marks. The highest step of one atom's removal didn't predict the measured activation energies of eight whole etches of Si and SiO₂, and missed our mark. Three of those, all by halogens or their atoms, had a stage for which no path to a stable product was found, and the other five were off by 0.8 eV on average (about 80%). These checks, and any counts of repeated searches, are from calculations in our DFT code, another code. The quickest 26 of 28 steps that were searched afresh in both codes had the same sort of outcome, though in one a search found only a part of the path. Their r²SCAN+rVV10 barriers and other energies differed by a mean 0.018 eV (under 2%), and by at most 0.05 eV but for two reaction energies (0.13 and 0.28 eV), whose searches probably found different products. The other 2 weren't compared. RPBE has no dispersion term, so can put a state that dispersion binds, as it does a large adsorbed molecule, far too high. The methods' agreement is therefore also counted without it."}], "members": [{"member": "0, (*O)₃SnF, bond to *O (a back bond)", "note": "The bond may stay as a dative one, so this is an addition across it.", "r²SCAN+rVV10": -0.38, "CCSD(T) on a cluster": -0.06, "HSE06-D3(BJ)": -0.18, "rev-vdW-DF2": -0.26, "RPBE": 0.25, "ωB97M-V on a cluster": -0.14}, {"member": "1, (*O)₂SnF₂, bond to *O (a back bond)", "note": "Only a part of the step has a saddle."}, {"member": "2, (*O)SnF₃, bond to *O (a back bond)", "note": "Its own record lists a doubt. Its saddle is very loose, or another motion's.", "r²SCAN+rVV10": -0.11, "HSE06-D3(BJ)": -0.12, "rev-vdW-DF2": -0.17, "RPBE": -0.02, "ωB97M-V on a cluster": 0.08}], "agreement": {"margin": 0.03, "all methods but CCSD(T) on a cluster and RPBE and ωB97M-V on a cluster": {"on_each_member's_sign": {"agree": 2, "disagree": 0}, "on_each_pair's_order": {"agree": 1, "disagree": 0}}, "all methods": {"on_each_member's_sign": {"agree": 0, "disagree": 2}, "on_each_pair's_order": {"agree": 0, "disagree": 1}}, "HSE06-D3(BJ) against r²SCAN+rVV10": {"on_each_member's_sign": {"agree": 2, "disagree": 0}, "on_each_pair's_order": {"agree": 1, "disagree": 0}, "mean_difference": 0.095, "mean_absolute_difference_as_percent_of_the_mean_size": 42.9, "mean_absolute_difference_in_changes_between_members_as_percent_of_their_mean_size": 77.8}, "rev-vdW-DF2 against r²SCAN+rVV10": {"on_each_member's_sign": {"agree": 2, "disagree": 0}, "on_each_pair's_order": {"agree": 1, "disagree": 0}, "mean_difference": 0.03, "mean_absolute_difference_as_percent_of_the_mean_size": 36.7, "mean_absolute_difference_in_changes_between_members_as_percent_of_their_mean_size": 66.7}, "RPBE against r²SCAN+rVV10": {"on_each_member's_sign": {"agree": 0, "disagree": 1, "too_close_to_tell": 1}, "on_each_pair's_order": {"agree": 0, "disagree": 1}, "mean_difference": 0.36, "mean_absolute_difference_as_percent_of_the_mean_size": 146.9, "mean_absolute_difference_in_changes_between_members_as_percent_of_their_mean_size": 200.0}, "ωB97M-V on a cluster against r²SCAN+rVV10": {"on_each_member's_sign": {"agree": 1, "disagree": 1}, "on_each_pair's_order": {"agree": 1, "disagree": 0}, "mean_difference": 0.215, "mean_absolute_difference_as_percent_of_the_mean_size": 87.8, "mean_absolute_difference_in_changes_between_members_as_percent_of_their_mean_size": 18.5}}}, {"quantity": "the adsorption energy, in eV", "methods_and_checks": [{"for": ["0, (*O)₃SnF, bond to *O (a back bond)", "2, (*O)SnF₃, bond to *O (a back bond)"], "about": "Plane-wave PAW DFT on slabs in VASP 6.6.1, with no zero-point terms. A learned potential proposed the structures, r²SCAN+rVV10 converged them, and any other method is a single point on those. Where 17 saddles from the same search were set against experiments, mostly for small molecules on silicon and metals, r²SCAN+rVV10's energy from the gas was off by 0.38 eV on average (70% of their mean size), and too low in 16. Against seven measured activation energies of eliminations from silanes, halodisilanes and germanes in the gas, r²SCAN+rVV10 with zero-point terms was off by 0.18 eV on average (8%), and missed our mark on the changes between like reactions (0.28 eV off, or about 100% of their mean size). On those molecules ωB97M-V (7%) and CCSD(T) (5%) met our marks. The highest step of one atom's removal didn't predict the measured activation energies of eight whole etches of Si and SiO₂, and missed our mark. Three of those, all by halogens or their atoms, had a stage for which no path to a stable product was found, and the other five were off by 0.8 eV on average (about 80%). These checks, and any counts of repeated searches, are from calculations in our DFT code, another code. The quickest 26 of 28 steps that were searched afresh in both codes had the same sort of outcome, though in one a search found only a part of the path. Their r²SCAN+rVV10 barriers and other energies differed by a mean 0.018 eV (under 2%), and by at most 0.05 eV but for two reaction energies (0.13 and 0.28 eV), whose searches probably found different products. The other 2 weren't compared. RPBE has no dispersion term, so can put a state that dispersion binds, as it does a large adsorbed molecule, far too high. The methods' agreement is therefore also counted without it. A value “on a cluster” is a hybrid's on the slab, corrected to the named method on a cluster that is cut from it, and so isn't independent of that hybrid's."}, {"for": ["1, (*O)₂SnF₂, bond to *O (a back bond)"], "about": "Plane-wave PAW DFT on slabs in VASP 6.6.1, with no zero-point terms. A learned potential proposed the structures, r²SCAN+rVV10 converged them, and any other method is a single point on those. Where 17 saddles from the same search were set against experiments, mostly for small molecules on silicon and metals, r²SCAN+rVV10's energy from the gas was off by 0.38 eV on average (70% of their mean size), and too low in 16. Against seven measured activation energies of eliminations from silanes, halodisilanes and germanes in the gas, r²SCAN+rVV10 with zero-point terms was off by 0.18 eV on average (8%), and missed our mark on the changes between like reactions (0.28 eV off, or about 100% of their mean size). On those molecules ωB97M-V (7%) and CCSD(T) (5%) met our marks. The highest step of one atom's removal didn't predict the measured activation energies of eight whole etches of Si and SiO₂, and missed our mark. Three of those, all by halogens or their atoms, had a stage for which no path to a stable product was found, and the other five were off by 0.8 eV on average (about 80%). These checks, and any counts of repeated searches, are from calculations in our DFT code, another code. The quickest 26 of 28 steps that were searched afresh in both codes had the same sort of outcome, though in one a search found only a part of the path. Their r²SCAN+rVV10 barriers and other energies differed by a mean 0.018 eV (under 2%), and by at most 0.05 eV but for two reaction energies (0.13 and 0.28 eV), whose searches probably found different products. The other 2 weren't compared. RPBE has no dispersion term, so can put a state that dispersion binds, as it does a large adsorbed molecule, far too high. The methods' agreement is therefore also counted without it."}], "members": [{"member": "0, (*O)₃SnF, bond to *O (a back bond)", "note": "The bond may stay as a dative one, so this is an addition across it.", "r²SCAN+rVV10": -1.05, "CCSD(T) on a cluster": -0.87, "HSE06-D3(BJ)": -0.87, "rev-vdW-DF2": -0.86, "RPBE": -0.33, "ωB97M-V on a cluster": -0.93}, {"member": "1, (*O)₂SnF₂, bond to *O (a back bond)", "note": "Its own record lists a doubt.", "r²SCAN+rVV10": -1.17, "HSE06-D3(BJ)": -0.99, "rev-vdW-DF2": -0.97, "RPBE": -0.44}, {"member": "2, (*O)SnF₃, bond to *O (a back bond)", "note": "Its own record lists a doubt.", "r²SCAN+rVV10": -1.05, "HSE06-D3(BJ)": -0.94, "rev-vdW-DF2": -0.98, "RPBE": -0.62, "ωB97M-V on a cluster": -0.91}], "agreement": {"margin": 0.03, "all methods but CCSD(T) on a cluster and RPBE and ωB97M-V on a cluster": {"on_each_member's_sign": {"agree": 3, "disagree": 0}, "on_each_pair's_order": {"agree": 1, "disagree": 0, "too_close_to_tell": 2}}, "all methods": {"on_each_member's_sign": {"agree": 3, "disagree": 0}, "on_each_pair's_order": {"agree": 1, "disagree": 1, "too_close_to_tell": 1}}, "HSE06-D3(BJ) against r²SCAN+rVV10": {"on_each_member's_sign": {"agree": 3, "disagree": 0}, "on_each_pair's_order": {"agree": 2, "disagree": 0, "too_close_to_tell": 1}, "mean_difference": 0.157, "mean_absolute_difference_as_percent_of_the_mean_size": 14.4, "mean_absolute_difference_in_changes_between_members_as_percent_of_their_mean_size": 58.3}, "rev-vdW-DF2 against r²SCAN+rVV10": {"on_each_member's_sign": {"agree": 3, "disagree": 0}, "on_each_pair's_order": {"agree": 1, "disagree": 0, "too_close_to_tell": 2}, "mean_difference": 0.153, "mean_absolute_difference_as_percent_of_the_mean_size": 14.1, "mean_absolute_difference_in_changes_between_members_as_percent_of_their_mean_size": 108.3}, "RPBE against r²SCAN+rVV10": {"on_each_member's_sign": {"agree": 3, "disagree": 0}, "on_each_pair's_order": {"agree": 1, "disagree": 1, "too_close_to_tell": 1}, "mean_difference": 0.627, "mean_absolute_difference_as_percent_of_the_mean_size": 57.5, "mean_absolute_difference_in_changes_between_members_as_percent_of_their_mean_size": 250.0}, "ωB97M-V on a cluster against r²SCAN+rVV10": {"on_each_member's_sign": {"agree": 2, "disagree": 0}, "on_each_pair's_order": {"agree": 0, "disagree": 0, "too_close_to_tell": 1}, "mean_difference": 0.13, "mean_absolute_difference_as_percent_of_the_mean_size": 12.4, "mean_absolute_difference_in_changes_between_members_as_percent_of_their_mean_size": null}}}, {"quantity": "the reaction energy, in eV", "methods_and_checks": [{"for": ["0, (*O)₃SnF, bond to *O (a back bond)", "2, (*O)SnF₃, bond to *O (a back bond)"], "about": "Plane-wave PAW DFT on slabs in VASP 6.6.1, with no zero-point terms. A learned potential proposed the structures, r²SCAN+rVV10 converged them, and any other method is a single point on those. Where 17 saddles from the same search were set against experiments, mostly for small molecules on silicon and metals, r²SCAN+rVV10's energy from the gas was off by 0.38 eV on average (70% of their mean size), and too low in 16. Against seven measured activation energies of eliminations from silanes, halodisilanes and germanes in the gas, r²SCAN+rVV10 with zero-point terms was off by 0.18 eV on average (8%), and missed our mark on the changes between like reactions (0.28 eV off, or about 100% of their mean size). On those molecules ωB97M-V (7%) and CCSD(T) (5%) met our marks. The highest step of one atom's removal didn't predict the measured activation energies of eight whole etches of Si and SiO₂, and missed our mark. Three of those, all by halogens or their atoms, had a stage for which no path to a stable product was found, and the other five were off by 0.8 eV on average (about 80%). These checks, and any counts of repeated searches, are from calculations in our DFT code, another code. The quickest 26 of 28 steps that were searched afresh in both codes had the same sort of outcome, though in one a search found only a part of the path. Their r²SCAN+rVV10 barriers and other energies differed by a mean 0.018 eV (under 2%), and by at most 0.05 eV but for two reaction energies (0.13 and 0.28 eV), whose searches probably found different products. The other 2 weren't compared. RPBE has no dispersion term, so can put a state that dispersion binds, as it does a large adsorbed molecule, far too high. The methods' agreement is therefore also counted without it. A value “on a cluster” is a hybrid's on the slab, corrected to the named method on a cluster that is cut from it, and so isn't independent of that hybrid's."}, {"for": ["1, (*O)₂SnF₂, bond to *O (a back bond)"], "about": "Plane-wave PAW DFT on slabs in VASP 6.6.1, with no zero-point terms. A learned potential proposed the structures, r²SCAN+rVV10 converged them, and any other method is a single point on those. Where 17 saddles from the same search were set against experiments, mostly for small molecules on silicon and metals, r²SCAN+rVV10's energy from the gas was off by 0.38 eV on average (70% of their mean size), and too low in 16. Against seven measured activation energies of eliminations from silanes, halodisilanes and germanes in the gas, r²SCAN+rVV10 with zero-point terms was off by 0.18 eV on average (8%), and missed our mark on the changes between like reactions (0.28 eV off, or about 100% of their mean size). On those molecules ωB97M-V (7%) and CCSD(T) (5%) met our marks. The highest step of one atom's removal didn't predict the measured activation energies of eight whole etches of Si and SiO₂, and missed our mark. Three of those, all by halogens or their atoms, had a stage for which no path to a stable product was found, and the other five were off by 0.8 eV on average (about 80%). These checks, and any counts of repeated searches, are from calculations in our DFT code, another code. The quickest 26 of 28 steps that were searched afresh in both codes had the same sort of outcome, though in one a search found only a part of the path. Their r²SCAN+rVV10 barriers and other energies differed by a mean 0.018 eV (under 2%), and by at most 0.05 eV but for two reaction energies (0.13 and 0.28 eV), whose searches probably found different products. The other 2 weren't compared. RPBE has no dispersion term, so can put a state that dispersion binds, as it does a large adsorbed molecule, far too high. The methods' agreement is therefore also counted without it."}], "members": [{"member": "0, (*O)₃SnF, bond to *O (a back bond)", "note": "The bond may stay as a dative one, so this is an addition across it. It's to the lowest product found, which is at another bond or site than the path. The path's own is -0.72 eV in r²SCAN+rVV10.", "r²SCAN+rVV10": -0.77, "HSE06-D3(BJ)": -0.62, "rev-vdW-DF2": -0.63, "RPBE": -0.23}, {"member": "1, (*O)₂SnF₂, bond to *O (a back bond)", "note": "Its own record lists a doubt. It's to the lowest product found, which is at another bond or site than the path. The path's own is -0.30 eV in r²SCAN+rVV10. The lowest product also has O77–Sn81 formed, which its energy includes.", "r²SCAN+rVV10": -0.54, "HSE06-D3(BJ)": -0.4, "rev-vdW-DF2": -0.48, "RPBE": -0.13}, {"member": "2, (*O)SnF₃, bond to *O (a back bond)", "note": "Its own record lists a doubt. It's to the lowest product found. The path's own is +1.47 eV in r²SCAN+rVV10.", "r²SCAN+rVV10": 1.24, "HSE06-D3(BJ)": 1.13, "rev-vdW-DF2": 0.9, "RPBE": 0.02}], "agreement": {"margin": 0.03, "all methods but RPBE": {"on_each_member's_sign": {"agree": 3, "disagree": 0}, "on_each_pair's_order": {"agree": 3, "disagree": 0}}, "all methods": {"on_each_member's_sign": {"agree": 2, "disagree": 0, "too_close_to_tell": 1}, "on_each_pair's_order": {"agree": 3, "disagree": 0}}, "HSE06-D3(BJ) against r²SCAN+rVV10": {"on_each_member's_sign": {"agree": 3, "disagree": 0}, "on_each_pair's_order": {"agree": 3, "disagree": 0}, "mean_difference": 0.06, "mean_absolute_difference_as_percent_of_the_mean_size": 15.7, "mean_absolute_difference_in_changes_between_members_as_percent_of_their_mean_size": 12.9}, "rev-vdW-DF2 against r²SCAN+rVV10": {"on_each_member's_sign": {"agree": 3, "disagree": 0}, "on_each_pair's_order": {"agree": 3, "disagree": 0}, "mean_difference": -0.0467, "mean_absolute_difference_as_percent_of_the_mean_size": 21.2, "mean_absolute_difference_in_changes_between_members_as_percent_of_their_mean_size": 23.9}, "RPBE against r²SCAN+rVV10": {"on_each_member's_sign": {"agree": 2, "disagree": 0, "too_close_to_tell": 1}, "on_each_pair's_order": {"agree": 3, "disagree": 0}, "mean_difference": -0.09, "mean_absolute_difference_as_percent_of_the_mean_size": 85.1, "mean_absolute_difference_in_changes_between_members_as_percent_of_their_mean_size": 87.6}}}]}